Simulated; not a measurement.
{"property": "core-level binding energies and their shifts (XPS)", "surface": "bare Co(0001)", "species": "HfCl4 (hafnium tetrachloride), adsorbed whole. Its Hf is bonded to 3 Co of the surface; 2 of its Cl are each bonded to 2 Co of the surface; 2 of its Cl are each bonded to 1 Co of the surface.", "structure_from": "r²SCAN+rVV10 in our DFT code relaxed it, after a search with a learned potential. It's the lowest structure found in which the adsorbate stays whole, and its reactions, which may lead lower, weren't searched for. In that functional it lies at -2.19 eV from the clean slab and the free adsorbate.", "series": ["Core levels after adsorption of compounds of Hf on bare Co(0001), changing the ligands", "Core levels after adsorption of the compounds MCl4 on bare Co(0001), changing the central atom M", "Core levels after adsorption of HfCl4 on the close-packed faces of bare metals, changing the metal", "Core levels after adsorption of HfCl4 on the metals, nitrides and oxides that meet in selective deposition, changing the surface"], "slab": "The slab was cut from the bulk crystal, with 4 atomic layers. The lowest 2 are held at the bulk's places. Here its cell has 64 Co, Hf and 4 Cl in all, on 0.84 nm², which makes 1.19 of the added species per nm².", "definition": "A binding energy is the energy that takes one electron out of that atom's core shell, with the other electrons relaxed and the nuclei held, as in the main line of an X-ray photoelectron spectrum (XPS). It counts from the Fermi level. For a shift from a gas, the clean face's work function is added. A shift is this line less the other, so that a positive one is a higher binding energy. Its initial-state part is the change in the depth of the shell's Kohn–Sham level without a hole, and its final-state part is the rest, which is negative where the hole is better screened. Satellites, multiplets and vibrations are left out.", "method": "Plane-wave PAW DFT in VASP 6.6.1, in r²SCAN, RPBE and PBEsol, all on that one structure, with a cutoff of 450 eV, real-space projectors, Gaussian smearing of 0.15 eV, a shifted 3×3 mesh, and the Coulomb kernel cut off across the vacuum. The PAW files are Co, Hf_sv_GW and Cl_GW. Each energy is the difference of two self-consistent total energies, with and without the hole (ΔSCF). The hole is spherical and has no spin, and the rest of the core is frozen. The runs are spin-polarised, with a free moment. The electron goes to the Fermi level. Our own classical correction, for a charge and its mirror image with the calculated dipole, takes out the repulsion of the hole's periodic images. Charges are Bader's, from critic2, and count the hole's own. They're only a rough guide to a shift, since a hole makes its atom's basin swell, and the border between two atoms of one element moves easily. So a species' gain of Bader electrons overstates what the hole draws from the slab, most of all where its atom is bonded to the surface. A bond here is a distance within about 0.4 Å of the sum of two covalent radii.", "scale": "The calculation gives only differences, so each functional is made to match one measured line of each element, which no shift depends on: Hf 4f7/2 at 14.2 eV from the Fermi level in hafnium (as given by the X-Ray Data Booklet); Cl 2p3/2 at 207.39 eV in HCl gas (as given by Beach, 1985); Co 2p3/2 at 778.06 eV from the Fermi level in CoTe₂ (as given by Shelke et al., 2025).", "known_errors": "Our lab check was on faces of metals, clean and with atoms or small molecules. r²SCAN missed 19 measured shifts of the substrate's own top atoms by 0.07 eV on average, or 20% of their mean size (RPBE by 0.06 eV and PBEsol by 0.06 eV), and by 0.1 at most, and had the right sign in 15 of the 15 of 0.2 eV or more. It missed 34 binding energies by 0.20 eV on average, or 0.05% (RPBE by 0.26 eV and PBEsol by 0.27 eV), and by 0.7 at most. In a change of those from one species or surface to another it missed by 0.29 eV, or 23% of the changes' mean size. That met our own marks. It had no case like this one, with such a species on this sort of substrate, so these values' errors may be larger. A transition metal's own line in a compound is less sure: r²SCAN missed 6 measured shifts of Ti, Cr, Fe and Co between gases by 0.45 eV on average, or 18% (HSE06 by 0.30 eV). The scale of Hf and Co is set in a metallic crystal, and carries over to other materials less well. On such scales r²SCAN's binding energies of gases were off from measurements by -0.1 to +0.1 eV for Sn, -1.2 to -0.3 eV for Ti, -1.1 to -0.3 eV for Cr, +0.3 to +0.4 eV for Fe and +0.2 to +0.9 eV for Co (at most 0.3%), and no other element was tested. A distance between such a line and another element's has that error too, and shifts between like compounds should be surer. On the molecules by which we chose the PAW files, r²SCAN's shifts differed on average from those of all-electron PySCF, whose whole core relaxes, by 0.04 eV for Hf (2%; 3 molecules; 0.25 eV in the final-state part alone), 0.09 eV for Cl (3%; 7 molecules; 0.03 eV in the final-state part alone) and 0.04 eV for Co (5%; 2 molecules; 0.17 eV in the final-state part alone). In tests on Al, Cu or Ru, a line moved by 0.02 eV on average and 0.07 at most with the holes twice as far apart, at the same coverage (6 holes, in PBEsol); by 0.01 eV on average and 0.02 at most with a finer k-mesh (6 holes, in PBEsol); by 0.04 eV on average and 0.14 at most with a cutoff of 600 eV and exact projectors (6 holes, in r²SCAN). At the top of a tall species the holes' distance moved one by 0.11 eV. No thicker slab of a metal was tested. No shift of a surface species from a free molecule was checked against measurements, and such a one also has the error of the face's vacuum level. The lines are for this coverage, and include the field of the species in the other cells. In three PBEsol tests outside metals, a quarter of the coverage moved a line by 0.14 to 0.37 eV, or 14 to 27% of the species' change to the vacuum level. A line also depends on its structure: bonds 0.02 Å shorter moved one molecule's Hf 4f by 0.22 eV.", "substrate": {"about": "Its own lines are of a hole in a supercell of 36 atoms of the bulk crystal, at the slab's calculated lattice. The scales' crystals have lattices of their own, so even a pure metal's line can differ a little from the one that sets its scale.", "binding_energy_eV": {"Co 2p3/2": {"r²SCAN": 778.42, "RPBE": 778.29, "PBEsol": 778.35}}, "clean_face's_work_function_eV": {"r²SCAN": 5.01, "RPBE": 4.78, "PBEsol": 5.1}, "work_function_with_the_species_in_r²SCAN_eV": 4.78}, "lines": [{"line": "Hf 4f7/2", "atom": "Hf1", "which_is": "Hf in HfCl4, bonded to 4 Cl, and to 3 Co of the surface", "atoms_like_it_with_itself": 1, "bond_lengths_ang": {"Cl": [2.44, 2.45, 2.5, 2.56], "surface Co": [2.31, 3.13, 3.14]}, "height_over_the_clean_face's_outermost_heavy_atom_ang": 2.1, "doubt": "The atom has a moment, so its measured line is split by the hole's spin, and this is only about the mean of those parts.", "binding_energy_eV": {"r²SCAN": 15.63, "RPBE": 15.49, "PBEsol": 15.4}, "shifts": [{"from": "free HfCl4's Hf bonded to 4 Cl", "eV": {"r²SCAN": -3.63, "RPBE": -3.64, "PBEsol": -3.38}, "initial-state_part_in_r²SCAN_eV": -0.58, "final-state_part_in_r²SCAN_eV": -3.05}], "in_r²SCAN": {"bader_charge_without_and_with_the_hole_e": [1.97, 1.66], "species'_gain_of_bader_electrons_with_the_hole": 1.14, "moment_without_and_with_the_hole_muB": [-0.45, -0.69], "correction_for_the_hole's_images_already_included_eV": 0.0}}, {"line": "Cl 2p3/2", "atom": "Cl2", "which_is": "Cl in HfCl4, bonded to Hf, and to 2 Co of the surface", "atoms_like_it_with_itself": 2, "bond_lengths_ang": {"Hf": [2.5], "surface Co": [2.57, 2.58]}, "height_over_the_clean_face's_outermost_heavy_atom_ang": 2.3, "binding_energy_eV": {"r²SCAN": 198.93, "RPBE": 198.92, "PBEsol": 198.92}, "shifts": [{"from": "free HfCl4's Cl bonded to Hf", "eV": {"r²SCAN": -2.18, "RPBE": -2.32, "PBEsol": -2.11}, "initial-state_part_in_r²SCAN_eV": 0.55, "final-state_part_in_r²SCAN_eV": -2.73}], "in_r²SCAN": {"bader_charge_without_and_with_the_hole_e": [-0.63, -0.05], "species'_gain_of_bader_electrons_with_the_hole": 0.58, "range_of_the_like_atoms'_initial-state_shifts_from_this_one_eV": [0.0, 0.14], "correction_for_the_hole's_images_already_included_eV": -0.02}}, {"line": "Cl 2p3/2", "atom": "Cl3", "which_is": "Cl in HfCl4, bonded to Hf, and to Co of the surface", "atoms_like_it_with_itself": 2, "bond_lengths_ang": {"Hf": [2.45], "surface Co": [2.53]}, "height_over_the_clean_face's_outermost_heavy_atom_ang": 2.7, "binding_energy_eV": {"r²SCAN": 198.56, "RPBE": 198.57, "PBEsol": 198.56}, "shifts": [{"from": "free HfCl4's Cl bonded to Hf", "eV": {"r²SCAN": -2.56, "RPBE": -2.67, "PBEsol": -2.48}, "initial-state_part_in_r²SCAN_eV": -0.06, "final-state_part_in_r²SCAN_eV": -2.5}], "in_r²SCAN": {"bader_charge_without_and_with_the_hole_e": [-0.64, -0.03], "species'_gain_of_bader_electrons_with_the_hole": 0.61, "correction_for_the_hole's_images_already_included_eV": -0.03}}, {"line": "Co 2p3/2", "atom": "Co4", "which_is": "surface Co bonded to 9 Co, and to Cl and Hf of the species", "atoms_like_it_with_itself": 2, "bond_lengths_ang": {"Co": "2.46 to 2.51", "species Cl": [2.53], "species Hf": [3.13]}, "height_over_the_clean_face's_outermost_heavy_atom_ang": 0.1, "doubt": "The atom has a moment, so its measured line is split by the hole's spin, and this is only about the mean of those parts.", "binding_energy_eV": {"r²SCAN": 778.3, "RPBE": 778.12, "PBEsol": 778.17}, "shifts": [{"from": "the substrate's own line", "eV": {"r²SCAN": -0.12, "RPBE": -0.18, "PBEsol": -0.18}, "initial-state_part_in_r²SCAN_eV": -0.13, "final-state_part_in_r²SCAN_eV": 0.01}], "in_r²SCAN": {"bader_charge_without_and_with_the_hole_e": [0.1, -0.01], "moment_without_and_with_the_hole_muB": [1.86, 0.52], "correction_for_the_hole's_images_already_included_eV": 0.0}}, {"line": "Co 2p3/2", "atom": "Co5", "which_is": "surface Co bonded to 9 Co, and to Cl of the species", "atoms_like_it_with_itself": 4, "bond_lengths_ang": {"Co": "2.42 to 2.50", "species Cl": [2.57]}, "height_over_the_clean_face's_outermost_heavy_atom_ang": 0.1, "doubt": "The atom has a moment, so its measured line is split by the hole's spin, and this is only about the mean of those parts.", "binding_energy_eV": {"r²SCAN": 778.24, "RPBE": 778.08, "PBEsol": 778.14}, "shifts": [{"from": "the substrate's own line", "eV": {"r²SCAN": -0.17, "RPBE": -0.21, "PBEsol": -0.21}, "initial-state_part_in_r²SCAN_eV": -0.18, "final-state_part_in_r²SCAN_eV": 0.01}], "in_r²SCAN": {"bader_charge_without_and_with_the_hole_e": [0.08, -0.03], "moment_without_and_with_the_hole_muB": [1.84, 0.51], "correction_for_the_hole's_images_already_included_eV": 0.0}}, {"line": "Co 2p3/2", "atom": "Co6", "which_is": "surface Co bonded to 9 Co, and to Hf of the species", "atoms_like_it_with_itself": 1, "bond_lengths_ang": {"Co": "2.28 to 2.51", "species Hf": [2.31]}, "height_over_the_clean_face's_outermost_heavy_atom_ang": -0.2, "doubt": "The atom has a moment, so its measured line is split by the hole's spin, and this is only about the mean of those parts.", "binding_energy_eV": {"r²SCAN": 778.5, "RPBE": 778.37, "PBEsol": 778.4}, "shifts": [{"from": "the substrate's own line", "eV": {"r²SCAN": 0.09, "RPBE": 0.07, "PBEsol": 0.05}, "initial-state_part_in_r²SCAN_eV": -0.12, "final-state_part_in_r²SCAN_eV": 0.21}], "in_r²SCAN": {"bader_charge_without_and_with_the_hole_e": [-0.46, -0.47], "moment_without_and_with_the_hole_muB": [1.34, 0.23], "correction_for_the_hole's_images_already_included_eV": 0.0}}], "agreement_of_the_functionals": {"shifts_whose_sign_they_agree_on": 5, "shifts_whose_sign_they_disagree_on": 0, "other_shifts_within_0.1_eV_of_zero_in_one_or_more": 1, "their_mean_span": "0.13 eV, or 9% of the shifts' mean size"}, "clean_face's_top_atoms'_binding_energies_in_r²SCAN_eV": ["Co bonded to 9 Co, 0.0 Å deep: 778.28", "Co bonded to 12 Co, 1.9 Å deep: 778.47"], "structure": {"about": "In Å, with z along the outward normal. The atoms with lines are numbered, and the rest of the species and the slab's nearest atoms follow.", "cell_ang": [[9.853, 0.0, 0.0], [-4.927, 8.533, 0.0], [0.0, 0.0, 19.0]], "atoms": ["Hf1 0.00 0.00 0.00", "Cl2 2.15 1.25 0.22", "Cl3 -1.23 2.03 0.58", "Co4 -1.22 2.13 -1.95", "Co5 1.27 2.13 -2.03", "Co6 -0.01 -0.01 -2.31", "Cl -2.22 -1.28 0.11", "Cl 1.14 -2.08 0.59", "Co 0.02 -1.47 -4.06", "Co 1.28 0.74 -4.05", "Co -1.27 0.76 -4.05", "Co 2.47 2.86 -4.01", "Co 0.01 2.83 -3.98", "Co 2.48 0.03 -2.03", "Co 3.73 2.15 -2.10", "Co 2.47 4.28 -2.11", "Co -1.22 -2.13 -2.03", "Co -2.45 0.01 -2.03", "Co 0.02 4.26 -2.11", "Co -3.68 2.14 -2.11", "Co 1.24 -2.12 -1.95", "Co -2.43 4.28 -2.10", "Co -2.45 2.86 -3.99", "Co 1.22 6.39 -2.07", "Co 2.49 7.13 -3.98", "Co 2.45 -1.40 -3.98", "Co 3.71 0.71 -4.01", "Co 1.24 4.99 -4.02", "Co -3.69 0.72 -4.01", "Co -1.22 4.99 -4.03"]}, "run_times": ["the ground state of a slab in VASP, in PBEsol and then RPBE and then r²SCAN (69 atoms): 7,896 s on 16 vCPUs (AMD EPYC).", "a core hole of a slab in VASP, in PBEsol and then RPBE and then r²SCAN, 6 runs (69 atoms): 5,833 to 11,679 s each on 16 vCPUs (AMD EPYC, Intel Xeon)."]}